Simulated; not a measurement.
{"title": "The residual resistivity of Rh (fcc) with Ir on sites of Rh, 5.8 for each 100 of all its sites", "composition, at.%": {"Rh": 94.2, "Ir": 5.8}, "the perfect crystal": "Rh (fcc), Fm-3m (225)", "series": ["The residual resistivity of Rh (fcc) with Ir on sites of Rh", "The residual resistivity of Rh (fcc) with defects, about 6 for each 100 of all the crystal's sites", "The residual resistivity of metals with Ir on sites of the host, about 6 for each 100 of all the crystal's sites"], "method": "The Kubo–Greenwood formula, summed by our own script on the levels and velocities of plane-wave PAW DFT in VASP 6.6.1, in r²SCAN, PBEsol and LDA, all on structures that PBEsol relaxed at 400 eV on 2×2×2 k-points. Each method has one self-consistent run on each cell, on 8 other inequivalent k-points, at 400 eV, with a Gaussian smearing of 0.1 eV and the PBE PAW datasets Rh and Ir. The runs have no spin, and no moments were tried. A periodic cell conducts perfectly by itself, so each one's conductivity, as a mean over directions, was summed with an added scattering rate η of 0.1 to 0.5 eV (a Lorentzian's half width), and fitted to 1/(ρ + aη) + cη. The result is the cells' mean ρ, and the extrapolation is our own. The atoms are at rest, so it leaves out phonons, as well as grain boundaries, surfaces, spin–orbit coupling and localisation beyond the cell.", "structures found by": "Three supercells of different shapes each had 208 Rh sites. In each, 12 random Rh atoms were replaced by Ir. Each cell was shaken and relaxed on the learned potential PET-MAD, and PBEsol then relaxed its atoms and its cell. The disorder is frozen in, and wasn't annealed. We didn't calculate whether the crystal would hold so much, or would hold it in this form, so a real film may instead have other defects, clusters or a second phase.", "our tests": "We compared about 680 of our results with about 3 defects for each 100 sites, in PBEsol, with the dilute limit by another method and program, which they needn't match exactly. In hosts with ample carriers, about 530 defects with no spin gave a median of 0.99 times that limit, with four fifths between 0.78 and 1.22 times, and all between 0.3 and 2.5. Another 70 weak scatterers, whose limit is under 5 µΩ·cm, gave 0.8 to 2.3 times, and 34 that were run with spin 0.2 to 1.9. In semimetals and other hosts with few carriers, 46 gave 0.1 to 3.3 times. That leaves out the cases that we call unresolved and ten whose guests lay in another place, and no larger amount was compared. The functionals share these errors, so their spread is no bound on them.", "lab check": "This method narrowly passed its lab check on crystals. r²SCAN (or PBEsol, for three with moments) was off by a factor of 1.32 on average, where our limit for passing is 1.35, against the measured residual resistivities of 21 crystals with 2 to 26% of vacancies or solutes. It gave 0.6 to 1.3 times the measured value, but 3.5 times for one nitride whose perfect crystal is unstable. It put in the right order all ten pairs that differ only in amount, and whose measured values differ by over 20%. None had interstitials or exchanged atoms, and none was of NiAl, TiN, Ru, Mo, Rh or Ir.", "doubts": ["The perfect crystal should give zero, but gives 0.31 µΩ·cm in r²SCAN, 0.33 µΩ·cm in PBEsol and 0.32 µΩ·cm in LDA, as the fit can take low transitions between a crystal's own bands for scattering. This value may be too high by about as much.", "Spin–orbit coupling, which these values lack, raised the resistivity of a lone defect of their sort by 34% in our other runs.", "Some of these results are doubtful; see the notes after them."], "the methods' range, as % of their mean": 0, "each element's rough share of the states at the Fermi level within the atoms' spheres, in r²SCAN, %": {"Rh": 95, "Ir": 5}, "the first cell": {"vectors, Å": [[3.782, -9.444, 9.442], [3.778, -7.559, -11.333], [13.229, 5.667, 0.003]], "atoms, Å": [["Rh", 17.01, -3.78, -9.44], ["Rh", 17.01, -5.67, -7.55], ["Rh", 17.01, -7.56, -5.67], ["Rh", 15.12, -11.34, -3.78], ["Rh", 17.01, -9.45, -3.77], ["Rh", 18.9, -7.56, -3.78], ["Rh", 15.12, -13.22, -1.89], ["Rh", 18.9, -9.45, -1.89], ["Rh", 11.34, -5.67, -9.44], ["Rh", 13.23, -3.78, -9.45], ["Rh", 15.12, -1.9, -9.44], ["Rh", 9.45, -9.45, -7.55], ["Rh", 11.34, -7.55, -7.55], ["Rh", 13.23, -5.67, -7.55], ["Rh", 15.12, -3.78, -7.55], ["Rh", 9.45, -11.34, -5.67], ["Rh", 11.34, -9.45, -5.67], ["Rh", 13.23, -7.55, -5.66], ["Rh", 15.12, -5.67, -5.67], ["Rh", 17.01, -3.78, -5.66], ["Rh", 9.45, -13.22, -3.78], ["Rh", 11.34, -11.34, -3.78], ["Rh", 13.23, -9.45, -3.78], ["Rh", 15.12, -7.56, -3.78], ["Rh", 17.01, -5.67, -3.78], ["Rh", 9.45, -15.11, -1.89], ["Rh", 11.34, -13.22, -1.89], ["Rh", 13.22, -11.33, -1.89], ["Rh", 15.12, -9.45, -1.89], ["Rh", 17.01, -7.55, -1.89], ["Rh", 15.13, -11.34, 0.0], ["Rh", 17.01, -9.45, 0.0], ["Rh", 18.91, -7.56, 0.0], ["Rh", 5.67, -7.56, -9.44], ["Rh", 7.56, -5.67, -9.44], ["Rh", 9.45, -3.78, -9.44], ["Rh", 5.67, -9.45, -7.56], ["Rh", 7.56, -7.57, -7.55], ["Rh", 9.44, -5.68, -7.55], ["Rh", 11.34, -3.78, -7.55], ["Rh", 13.24, -1.89, -7.55], ["Rh", 15.12, 0.0, -7.56], ["Rh", 5.67, -11.33, -5.67], ["Rh", 7.56, -9.45, -5.66], ["Rh", 11.34, -5.67, -5.66], ["Rh", 13.23, -3.78, -5.66], ["Rh", 15.12, -1.89, -5.66], ["Rh", 7.56, -11.34, -3.78], ["Rh", 9.46, -9.44, -3.78], ["Rh", 11.34, -7.55, -3.78], ["Rh", 13.23, -5.67, -3.78], ["Rh", 15.11, -3.79, -3.78], ["Rh", 7.56, -13.22, -1.89], ["Rh", 9.45, -11.34, -1.89], ["Rh", 11.34, -9.45, -1.89], ["Rh", 13.23, -7.56, -1.89], ["Rh", 15.12, -5.67, -1.89], ["Rh", 17.01, -3.78, -1.89], ["Rh", 7.56, -15.12, 0.0], ["Rh", 9.45, -13.22, 0.0], ["Rh", 13.23, -9.45, 0.0], ["Rh", 17.01, -5.67, 0.0], ["Rh", 15.12, -9.44, 1.89], ["Rh", 17.01, -7.55, 1.89], ["Rh", 3.78, -7.56, -7.56], ["Rh", 5.67, -5.67, -7.56], ["Rh", 5.66, -7.56, -5.66], ["Rh", 7.56, -5.67, -5.67], ["Rh", 9.45, -3.77, -5.67], ["Rh", 11.34, -1.89, -5.67], ["Rh", 13.23, 0.0, -5.66], ["Rh", 7.56, -7.56, -3.78], ["Rh", 9.45, -5.67, -3.78], ["Rh", 11.34, -3.78, -3.77], ["Rh", 13.23, -1.89, -3.78], ["Rh", 5.67, -11.33, -1.89], ["Rh", 7.56, -9.45, -1.89], ["Rh", 9.45, -7.56, -1.88], ["Rh", 11.34, -5.66, -1.89], ["Rh", 13.23, -3.78, -1.89], ["Rh", 15.12, -1.89, -1.89], ["Rh", 7.55, -11.34, 0.0], ["Rh", 9.45, -9.45, 0.0], ["Rh", 11.33, -7.55, 0.0], ["Rh", 13.23, -5.67, 0.0], ["Rh", 15.12, -3.78, 0.0], ["Rh", 7.55, -13.22, 1.89], ["Rh", 9.44, -11.34, 1.89], ["Rh", 11.34, -9.44, 1.89], ["Rh", 13.23, -7.55, 1.89], ["Rh", 15.12, -5.67, 1.89], ["Rh", 17.01, -3.78, 1.89], ["Rh", 13.23, -9.45, 3.77], ["Rh", 15.12, -7.56, 3.79], ["Rh", 17.01, -5.66, 3.78], ["Rh", 3.78, -5.67, -5.66], ["Rh", 5.67, -3.78, -5.67], ["Rh", 7.56, -1.89, -5.67], ["Rh", 3.78, -7.56, -3.78], ["Rh", 5.68, -5.66, -3.78], ["Rh", 7.56, -3.78, -3.77], ["Rh", 9.45, -1.89, -3.77], ["Rh", 11.33, 0.0, -3.78], ["Rh", 13.23, 1.89, -3.78], ["Rh", 5.67, -7.56, -1.89], ["Rh", 7.56, -5.68, -1.89], ["Rh", 9.45, -3.78, -1.89], ["Rh", 11.35, -1.89, -1.89], ["Rh", 13.23, 0.0, -1.89], ["Rh", 5.67, -9.44, 0.0], ["Rh", 7.56, -7.56, 0.0], ["Rh", 9.45, -5.67, 0.0], ["Rh", 11.34, -3.78, 0.0], ["Rh", 13.23, -1.89, 0.0], ["Rh", 5.67, -11.33, 1.88], ["Rh", 7.56, -9.44, 1.89], ["Rh", 9.45, -7.56, 1.89], ["Rh", 11.34, -5.67, 1.89], ["Rh", 13.23, -3.78, 1.89], ["Rh", 15.12, -1.89, 1.89], ["Rh", 7.56, -11.33, 3.78], ["Rh", 9.45, -9.44, 3.78], ["Rh", 11.34, -7.55, 3.78], ["Rh", 13.23, -5.67, 3.78], ["Rh", 15.12, -3.78, 3.78], ["Rh", 13.23, -7.56, 5.67], ["Rh", 15.12, -5.67, 5.67], ["Rh", 17.01, -3.78, 5.67], ["Rh", 15.12, 1.89, -5.66], ["Rh", 3.78, -3.78, -3.78], ["Rh", 5.67, -1.89, -3.77], ["Rh", 7.56, 0.0, -3.77], ["Rh", 3.77, -5.67, -1.89], ["Rh", 5.67, -3.78, -1.89], ["Rh", 9.45, 0.0, -1.89], ["Rh", 11.34, 1.89, -1.89], ["Rh", 13.23, 3.78, -1.89], ["Rh", 3.78, -7.55, 0.0], ["Rh", 5.68, -5.67, 0.0], ["Rh", 7.56, -3.78, -0.01], ["Rh", 9.45, -1.89, 0.0], ["Rh", 11.33, 0.0, 0.0], ["Rh", 13.23, 1.89, 0.0], ["Rh", 5.67, -7.55, 1.89], ["Rh", 7.56, -5.66, 1.89], ["Rh", 9.45, -3.78, 1.89], ["Rh", 11.34, -1.89, 1.89], ["Rh", 13.23, 0.0, 1.89], ["Rh", 5.67, -9.44, 3.77], ["Rh", 7.56, -7.56, 3.78], ["Rh", 9.45, -5.66, 3.78], ["Rh", 11.34, -3.78, 3.78], ["Rh", 13.23, -1.89, 3.78], ["Rh", 15.12, 0.0, 3.79], ["Rh", 5.67, -11.33, 5.66], ["Rh", 7.56, -9.45, 5.66], ["Rh", 9.45, -7.56, 5.67], ["Rh", 11.34, -5.66, 5.67], ["Rh", 13.24, -3.78, 5.66], ["Rh", 15.12, -1.89, 5.67], ["Rh", 11.34, -7.55, 7.55], ["Rh", 13.23, -5.66, 7.56], ["Rh", 15.12, -3.78, 7.56], ["Rh", 1.89, -3.78, -1.89], ["Rh", 3.77, -1.89, -1.89], ["Rh", 5.67, 0.0, -1.89], ["Rh", 3.78, -3.78, 0.0], ["Rh", 5.67, -1.89, 0.0], ["Rh", 7.56, 0.0, 0.0], ["Rh", 9.45, 1.88, 0.0], ["Rh", 11.34, 3.78, 0.0], ["Rh", 3.78, -5.67, 1.89], ["Rh", 5.67, -3.78, 1.89], ["Rh", 7.56, -1.89, 1.9], ["Rh", 9.45, 0.0, 1.89], ["Rh", 11.34, 1.89, 1.89], ["Rh", 3.78, -7.56, 3.78], ["Rh", 5.67, -5.66, 3.78], ["Rh", 9.45, -1.89, 3.78], ["Rh", 11.34, 0.0, 3.78], ["Rh", 5.67, -7.56, 5.66], ["Rh", 7.56, -5.67, 5.67], ["Rh", 11.34, -1.89, 5.67], ["Rh", 5.67, -9.44, 7.55], ["Rh", 7.56, -7.56, 7.55], ["Rh", 9.45, -5.66, 7.55], ["Rh", 1.89, -1.88, 0.0], ["Rh", 3.78, 0.0, 0.0], ["Rh", 5.67, 1.89, 0.0], ["Rh", 1.89, -3.78, 1.88], ["Rh", 3.78, -1.89, 1.89], ["Rh", 5.67, 0.0, 1.88], ["Rh", 3.77, -3.78, 3.78], ["Rh", 3.78, -5.67, 5.66], ["Rh", 3.78, -7.55, 7.55], ["Rh", 0.01, 0.0, 0.0], ["Ir", 17.01, -11.34, -1.89], ["Ir", 9.45, -7.56, -5.66], ["Ir", 11.34, -11.34, 0.0], ["Ir", 15.12, -7.56, 0.0], ["Ir", 13.23, -11.34, 1.89], ["Ir", 7.56, -3.78, -7.55], ["Ir", 5.67, -9.45, -3.78], ["Ir", 15.12, 0.0, -3.78], ["Ir", 15.12, 0.0, 0.01], ["Ir", 7.56, -1.89, -1.89], ["Ir", 7.56, -3.78, 3.78], ["Ir", 9.45, -3.78, 5.66]]}, "notes_on_the_results": {"doubts": ["In r²SCAN, PBEsol and LDA a higher range of η moves the value by over 20%."]}, "run_times": ["relaxations with the learned potential PET-MAD, and not DFT, 4 runs (208 atoms): 35 to 39 s each on 4 vCPUs (AMD EPYC, Intel Xeon).", "PBEsol relaxation, in VASP, 4 runs (208 atoms): 1,195 to 3,274 s each on 32 vCPUs (AMD EPYC, Intel Xeon).", "r²SCAN single point with optical matrix elements, in VASP, 6 runs (208 atoms): 2,583 to 7,927 s each on 32 vCPUs (AMD EPYC).", "PBEsol single point with optical matrix elements, in VASP, 6 runs (208 atoms): 1,540 to 4,670 s each on 32 vCPUs (AMD EPYC, Intel Xeon).", "LDA single point with optical matrix elements, in VASP, 6 runs (208 atoms): 1,987 to 4,837 s each on 32 vCPUs (AMD EPYC)."]}